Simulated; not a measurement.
{"formula": "La3RhO6", "space_group": "R-3", "property": "Bader charges", "method": {"name": "r²SCAN, with Bader's analysis of the density", "program": "our DFT code", "known_error": "In our tests on over 100 crystals, our DFT code's and VASP's mean charges of an element differed by 0.01 e in the median, and by about 0.3 e at most, in perchlorates, where our DFT code's match a calculation with all the electrons."}, "notes": ["Sites are numbered by element in the order of the structure's list, and are given only where an element's atoms differ by 0.05 e or more.", "A Bader charge is not an oxidation state: in a salt it's usually smaller, and in an alloy it also counts how the atoms share the space.", "Our own script averages the atoms' charges, and gives any maximum of the density on a bond between two like atoms of a non-metal or metalloid to those atoms.", "The remaining notes are on the crystal's structure and ground state.", "In our tests on compounds of Rh, Ir, Pd, Pt or Au with oxygen or a halogen, the gap in r²SCAN was typically 30 to 50% narrower than HSE06's, which may itself be too wide."], "structure": {"cell": {"a": 10.173, "c": 10.376}, "sites": [["La", "18f", 0.0477, 0.2686, 0.1805], ["Rh", "3a", 0, 0, 0], ["Rh", "3b", 0, 0, 0.5], ["O", "18f", 0.0308, 0.194, 0.904], ["O", "18f", 0.0394, 0.1989, 0.3992]], "relaxed_in": "r²SCAN", "starting_structure": "a calculated one from the Alexandria database"}, "values": {"mean_charges_e": {"La": 2.1, "Rh": 1.27, "O": -1.26}, "charges_of_unlike_sites_e": {"Rh1": 1.2, "Rh2": 1.35}, "mean_basin_volumes_Å3": {"La": 18.8, "Rh": 13.1, "O": 14.2}}, "ground_state": {"method": "r²SCAN", "program": "our DFT code", "energy_above_hull_meV_per_atom": 61, "magnetic_order": "none"}, "run_times": {"this_property": ["Our DFT code, r²SCAN single point with Bader charges (20 atoms, 128 k-points): 11 s on 16 vCPUs (AMD EPYC)."]}}